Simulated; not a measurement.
{"formula": "Ba5Tm8Zn4O21", "space_group": "I4/m", "property": "electronic permittivity and Born charges", "method": {"name": "HSE06 perturbation theory, with the ions held, on the structure from r²SCAN", "program": "our DFT code", "known_error": "In our tests of HSE06 on 19 crystals without moments, the electronic permittivity was typically 2% from the measured one, and at worst 35% too low, but no tested crystal had 4f in the core."}, "notes": ["The indices and the reflectance, at normal incidence, hold well below the gap and above the vibrations, and the polarisability is by Clausius and Mossotti's relation. A single permittivity is a mean over directions, and the single index and the reflectance follow from the mean electronic permittivity. The principal indices are listed lowest first, and the birefringence is their spread.", "Tensors have x along a and y in the plane of a and b, and a Born tensor is that of the atom at its site's listed position, with a row for each direction of the field. An element's sites are numbered in the structure's order.", "The structure's stability wasn't tested in HSE06.", "The remaining notes are on the crystal's structure and ground state.", "Tm is calculated as trivalent, with its 4f electrons held in the core, so their moment and levels are left out. Its PAW file is pslibrary's, regenerated with an added f projector that was set by agreement with VASP.", "Tm's empty 4f level may really lie below the conduction band, and narrow the gap.", "The gap in r²SCAN is usually too narrow, unless a real 4f level lies inside it."], "caution": "Some of these results are doubtful; see the notes after them.", "structure": {"cell": {"a": 13.587, "c": 5.64}, "sites": [["Ba", "2a", 0, 0, 0], ["Ba", "8h", 0.1402, 0.4637, 0], ["Tm", "8h", 0.1683, 0.7524, 0], ["Tm", "8h", 0.3579, 0.5881, 0], ["Zn", "8h", 0.0404, 0.2492, 0], ["O", "2b", 0, 0, 0.5], ["O", "8h", 0.0395, 0.6301, 0], ["O", "16i", 0.0486, 0.8228, 0.2508], ["O", "16i", 0.1484, 0.2569, 0.2489]], "relaxed_in": "r²SCAN", "starting_structure": "a measured one from the Crystallography Open Database"}, "values": {"electronic_permittivity": 3.94, "refractive_index": 1.99, "principal_refractive_indices": [1.985, 1.986, 1.986], "birefringence": 0.001, "reflectance_below_the_gap": 0.109, "electronic_polarisability_Å3_per_formula_unit": 61.5, "electronic_permittivity_tensor": [[3.94, 0, 0], [0, 3.94, 0], [0, 0, 3.94]], "born_charges_e": [{"site": "Ba1", "mean": 2.75, "tensor": [[2.61, -0.01, 0], [0.01, 2.61, 0], [0, 0, 3.02]]}, {"site": "Ba2", "mean": 2.74, "tensor": [[2.72, -0.01, 0], [0.04, 2.77, 0], [0, 0, 2.73]]}, {"site": "Tm1", "mean": 3.69, "tensor": [[3.74, -0.16, 0], [-0.18, 3.68, 0], [0, 0, 3.66]]}, {"site": "Tm2", "mean": 3.64, "tensor": [[3.82, 0.09, 0], [0.02, 3.48, 0], [0, 0, 3.63]]}, {"site": "Zn", "mean": 2.09, "tensor": [[2.25, 0.12, 0], [0.12, 1.7, 0], [0, 0, 2.33]]}, {"site": "O1", "mean": -2.55, "tensor": [[-2.83, -0.02, 0], [0.02, -2.83, 0], [0, 0, -1.99]]}, {"site": "O2", "mean": -2.45, "tensor": [[-2.49, 0.03, 0], [0.03, -2.66, 0], [0, 0, -2.19]]}, {"site": "O3", "mean": -2.48, "tensor": [[-2.5, -0.09, 0.07], [-0.04, -2.31, -0.44], [0.08, -0.44, -2.64]]}, {"site": "O4", "mean": -2.41, "tensor": [[-2.42, -0.2, -0.09], [-0.24, -2.22, -0.1], [-0.13, -0.14, -2.58]]}]}, "ground_state": {"method": "r²SCAN", "program": "our DFT code", "energy_above_hull_meV_per_atom": 0, "magnetic_order_without_4f_moments": "none"}, "notes_on_the_results": {"notes": ["The field's k-mesh was a little too coarse. So HSE06's response is corrected by two thirds of the change that r²SCAN shows from that mesh to a converged one, since HSE06's electronic permittivity changed by about that share in our tests. Uncorrected, the mean electronic permittivity is 3.93."]}, "run_times": {"this_property": ["Our DFT code, HSE06 single point (38 atoms, 3×3×3 k-mesh): 4.8 min on 16 vCPUs (AMD EPYC).", "Our DFT code, HSE06 DFPT permittivity and Born charges with their ground state (38 atoms, 3×3×3 k-mesh): 3.7 h on 32 vCPUs (Intel Xeon).", "Our DFT code, r²SCAN DFPT permittivity and Born charges with their ground state, 2 runs (38 atoms): 5.5 min (24 k-points, 24-point k-mesh for the field's response in a reduced basis) and 10 min (3×3×3 k-mesh) on 16 vCPUs.", "Together these used 123 vCPU-hours."]}}